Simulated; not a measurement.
{"formula": "VPd8In2", "space_group": "C2/m", "property": "electric field gradients and quadrupole couplings", "method": {"name": "r²SCAN", "program": "our DFT code", "known_error": "In our tests on 74 crystals, none a known magnet or with a U, 83 quadrupole couplings lay typically 10% from the measured ones, but small ones can be far off, and in four salts with nearly degenerate d orbitals Fe's Mössbauer splittings were mostly 1.6 to 3 times too large."}, "notes": ["The gradients are for atoms at rest. Vzz is the tensor's principal value of largest size. A coupling is the size of eQVzz/h, for the isotope's tabulated quadrupole moment Q (Stone, IAEA, INDC(NDS)-0833, 2021). A site's number counts its element's sites in the structure's order.", "Spin–orbit coupling is left out, which can move the gradients at and beside In. In our tests it moved some heavy elements' by next to nothing, and Bi's in Bi₂Se₃ by over half.", "The gradients are those of the magnetic state, whose order, uneven filling of the orbitals or slight distortion can give a site a gradient or an asymmetry that the structure's symmetry forbids. Where it makes a site's atoms differ, the largest is given. An NQR line leaves out the hyperfine field of that order, which would split it.", "The remaining notes are on the crystal's structure and ground state.", "r²SCAN can give a metal moments that are too large, or that the real one lacks, and can choose the wrong order."], "caution": "Some of these results are doubtful; see the notes after them.", "structure": {"cell": {"a": 14.112, "b": 4.059, "c": 6.317, "beta": 107.39}, "sites": [["V", "2a", 0, 0, 0], ["Pd", "4i", 0.0933, 0, 0.4458], ["Pd", "4i", 0.1748, 0, 0.9124], ["Pd", "4i", 0.3631, 0, 0.8207], ["Pd", "4i", 0.4613, 0, 0.2706], ["In", "4i", 0.2809, 0, 0.3449]], "relaxed_in": "r²SCAN", "starting_structure": "a calculated one from the Alexandria database"}, "values": {"sites": {"V": {"Vzz_1e21_V_per_m2": 1.1, "asymmetry": 0.27, "isotope": "51V", "quadrupole_coupling_size_MHz": 1.38, "highest_NQR_line_MHz": 0.294}, "Pd1": {"Vzz_1e21_V_per_m2": 3.94, "asymmetry": 0.22, "isotope": "105Pd", "quadrupole_coupling_size_MHz": 63.0, "highest_NQR_line_MHz": 18.7}, "Pd2": {"Vzz_1e21_V_per_m2": 3.33, "asymmetry": 0.33, "isotope": "105Pd", "quadrupole_coupling_size_MHz": 53.1, "highest_NQR_line_MHz": 15.6}, "Pd3": {"Vzz_1e21_V_per_m2": -6.07, "asymmetry": 0.54, "isotope": "105Pd", "quadrupole_coupling_size_MHz": 96.9, "highest_NQR_line_MHz": 27.7}, "Pd4": {"Vzz_1e21_V_per_m2": -3.51, "asymmetry": 0.6, "isotope": "105Pd", "quadrupole_coupling_size_MHz": 56.0, "highest_NQR_line_MHz": 15.8}, "In": {"Vzz_1e21_V_per_m2": -4.47, "asymmetry": 0.39, "Vzz_axis": "at 30° to its shortest bond (to Pd)", "isotope": "115In", "quadrupole_coupling_size_MHz": 83.4, "highest_NQR_line_MHz": 13.7}}}, "ground_state": {"method": "r²SCAN", "program": "our DFT code", "energy_above_hull_meV_per_atom": 67, "magnetic_order": "antiferromagnetic"}, "notes_on_the_results": {"notes": ["By Löwdin's projections, In's p orbital along the axis of Vzz holds 0.77 electrons, and the two across it 0.69 each on average. These counts move charge from anions to cations, so they compare only between sites with like neighbours, and to about 0.03 electron. In our tests an imbalance of under 0.2 electron followed the gradient poorly.", "The gradient at Pd1, Pd2, Pd3 and Pd4 is what is left of large parts that cancel. In our repeats of gradients over 0.3 × 10²¹ V/m² that passed our other checks, our DFT code's and VASP's sizes differed by over a quarter at 3 of 36 sites of Pd and 12 of 55 of Pt.", "At V, Pd1, Pd2, Pd3 and Pd4, a coarser mesh of k-points may change the gradient by up to a quarter, or by 0.04 × 10²¹ V/m² where it is small."]}, "run_times": {"this_property": ["Our DFT code, r²SCAN single point with electric field gradients, 2 runs (22 atoms, spin-polarised): 3.4 min (294 k-points) and 36 min (576 k-points) on 16 vCPUs (AMD EPYC).", "Our DFT code, r²SCAN single point (22 atoms, 294 k-points, spin-polarised): 4.0 min on 16 vCPUs (AMD EPYC).", "Together these used 12 vCPU-hours."]}}